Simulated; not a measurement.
{"formula": "CaLaNiAu", "space_group": "Amm2", "property": "optical response and colour of a metal", "method": {"name": "r²SCAN", "program": "dft", "known_error": "In our tests on 21 metals, its reflectance near 633 nm missed the measured one by 4 percentage points in the median, but by 19 to 28 in copper, TiN and AuAl₂, and in an earlier test by 38 in VN."}, "notes": ["The spectrum is that of independent particles, without local fields or spin–orbit coupling. The free electrons' damping isn't calculated, but taken as 0.1 eV. The transitions between bands are smeared by 0.1 eV, and their lifetimes, which would smooth peaks and dips, are left out.", "A reflectance is a flat surface's at normal incidence, and the colour is that of its mirror reflection in daylight. They and ε are means over polarisations. The film is free-standing and has that mean ε, and the sunlight is AM1.5G. The sphere is far smaller than the wavelength, and a value for a range is a mean over photon energy. The dip is the lowest clear local minimum from 390 to 750 nm, and its place is only rough.", "r²SCAN puts the filled d bands of Au too high, so any transitions from them begin too low, in a true metal by some tenths of an eV. r²SCAN misplaces the f levels of La, so the transitions from or to them are unreliable.", "The lowest plasmon is taken as the first energy at which ε₁ rises through zero with an ε₂ under 2, or under 5 if that zero is sharp. The strongest peak of energy loss can lie far higher. Over 8 eV ε₁ often grazes zero, so the plasmon can be many eV wide, and another zero could have counted. Its energy hasn't been tested against measurement."], "structure": {"cell": {"a": 4.223, "b": 4.053, "c": 11.357}, "sites": [["Ca", "2a", 0, 0, 0], ["La", "2b", 0.5, 0, 0.2803], ["Ni", "2a", 0, 0, 0.721], ["Au", "2b", 0.5, 0, 0.5692]], "relaxed_in": "r²SCAN", "starting_structure": "a calculated one from the Alexandria database"}, "values": {"unscreened_plasma_energy_of_free_electrons_eV": 3.8, "least_unscreened_plasma_energy_over_polarisations_eV": 2.99, "polarisation_of_plasmon_and_onset": "along a", "lowest_plasmon_eV": 8.98, "interband_onset_eV": null, "reflectance_percent": {"450 nm": 51, "550 nm": 55, "633 nm": 55, "650 nm": 56}, "permittivity_at_633_nm": {"ε1": -4.5, "ε2": 16}, "dip_in_reflectance": {"wavelength_nm": 460, "reflectance_percent": 51}, "interband_ε2": {"0.5 eV": 57, "0.75 eV": 42, "1 eV": 29, "1.25 eV": 23, "1.5 eV": 20, "2 eV": 15, "3 eV": 10, "5 eV": 4.3}, "plasmonic_quality_−ε1/ε2_at_633_nm": 0.28, "colour_CIELAB": {"L*": 79, "a*": 0, "b*": 3, "C*": 3}, "sunlight_absorbed_by_an_opaque_piece_percent": 40, "daylight_through_a_10_nm_film_percent": 30, "width_of_hyperbolic_range_eV": 0.0, "absorption_of_a_small_sphere_in_water_um2_per_um3": {"400 to 700 nm": 21, "700 to 1350 nm": 6.4}, "mean_interband_ε2_from_800_to_2500_nm": 33}, "ground_state": {"method": "r²SCAN", "program": "dft", "energy_above_hull_meV_per_atom": 58, "magnetic_order": "none"}, "notes_on_the_results": {"notes": ["The free electrons' plasma energy is 3.80 eV (4.2 along a, 4.1 along b and 3.0 along c). The plasmon is given for light polarised along a, where the crystal conducts best. That polarisation's ε₁ first rises through zero at 5.86 eV, but with an ε₂ of 3.0 that is too damped to count as a plasmon. With such a loss a zero counts only if its width is under a fifth of its energy, and this one's width is 1.36 eV. The lowest zero that is sharp, or has little loss, is the plasmon at 8.98 eV.", "Up to 8 eV, the mean ε₂ of the transitions between bands has a local peak of 5.2 at 5.4 eV. For light polarised along a, the ε₂ of the transitions between bands is already over 1 at 0.3 eV, the lowest energy that is looked at, so no onset is given. A clear window, in which it stays under 1 just above the plasmon, is looked for only where the plasmon lies under 5 eV.", "At 633 nm, by axis, ε is −6.8 + 17i along a, −5.3 + 19i along b and −1.4 + 11i along c. Depending on the polarisation, it reflects 60% along a, 59% along b and 47% along c, a contrast of 13 points.", "Between 0.5 and 5 eV, a small sphere of it in water absorbs with its most prominent peak at 4.44 eV, where its cross-section for each volume is 97 μm² per μm³ and ε is −2.5 + 3.5i for the polarisation that absorbs most. The sphere's plasmon needs ε₁ near −3.5 and a small ε₂.", "From 4.58 eV to 5.60 eV, ε₁ is negative for one polarisation and positive for another, and that is the widest of several such stretches. But to count as hyperbolic it has to be larger in size than ε₂ in both, and no such range is 0.05 eV wide. Within that stretch it comes nearest at 4.82 eV, where ε is −0.99 + 3.4i along a, 0.87 + 4.0i along b and 1.1 + 3.8i along c."]}, "run_times": {"this_property": ["r²SCAN single point with independent-particle optics (4 atoms, 648 k-points, 324-point k-mesh for the optics, 80 bands, k·p interpolation between the k-points): 73 s on 4 vCPUs (AMD EPYC)."]}}